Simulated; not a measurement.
{"formula": "SrCa3Ni2", "space_group": "C2/m", "property": "electric field gradients and quadrupole couplings", "method": {"name": "r²SCAN+rVV10", "program": "our DFT code", "known_error": "In our tests on 74 crystals, none a known magnet or with a U, 83 quadrupole couplings lay typically 10% from the measured ones, but small ones can be far off, and in four salts with nearly degenerate d orbitals Fe's Mössbauer splittings were mostly 1.6 to 3 times too large."}, "notes": ["The gradients are for atoms at rest. Vzz is the tensor's principal value of largest size. A coupling is the size of eQVzz/h, for the isotope's tabulated quadrupole moment Q (Stone, IAEA, INDC(NDS)-0833, 2021). A site's number counts its element's sites in the structure's order.", "The gradients are those of the magnetic state, whose order, uneven filling of the orbitals or slight distortion can give a site a gradient or an asymmetry that the structure's symmetry forbids. Where it makes a site's atoms differ, the largest is given. An NQR line leaves out the hyperfine field of that order, which would split it."], "caution": "Some of these results are doubtful; see the notes after them.", "structure": {"cell": {"a": 17.418, "b": 4.043, "c": 12.315, "beta": 122.66}, "sites": [["Sr", "4i", 0.1566, 0, 0.2451], ["Ca", "4i", 0.1608, 0, 0.7565], ["Ca", "4i", 0.4087, 0, 0.5504], ["Ca", "4i", 0.4089, 0, 0.0622], ["Ni", "4i", 0.2378, 0, 0.0337], ["Ni", "4i", 0.2378, 0, 0.533]], "relaxed_in": "r²SCAN+rVV10", "starting_structure": "a calculated one from the Alexandria database"}, "values": {"sites": {"Sr": {"Vzz_1e21_V_per_m2": -4.01, "asymmetry": 0.07, "isotope": "87Sr", "quadrupole_coupling_size_MHz": 29.6, "highest_NQR_line_MHz": 4.93}, "Ca1": {"Vzz_1e21_V_per_m2": -1.98, "asymmetry": 0.84, "Vzz_axis": "towards a neighbouring Ni", "isotope": "43Ca", "quadrupole_coupling_size_MHz": 1.95, "highest_NQR_line_MHz": 0.387}, "Ca2": {"Vzz_1e21_V_per_m2": -2.36, "asymmetry": 0.79, "Vzz_axis": "at 17° to its shortest bond (to Ni)", "isotope": "43Ca", "quadrupole_coupling_size_MHz": 2.33, "highest_NQR_line_MHz": 0.466}, "Ca3": {"Vzz_1e21_V_per_m2": -2.58, "asymmetry": 0.74, "Vzz_axis": "at 15° to its shortest bond (to Ni)", "isotope": "43Ca", "quadrupole_coupling_size_MHz": 2.55, "highest_NQR_line_MHz": 0.514}, "Ni1": {"Vzz_1e21_V_per_m2": -0.89, "asymmetry": 0.28, "isotope": "61Ni", "quadrupole_coupling_size_MHz": 3.5, "highest_NQR_line_MHz": 1.77}, "Ni2": {"Vzz_1e21_V_per_m2": 0.82, "asymmetry": 0.15, "isotope": "61Ni", "quadrupole_coupling_size_MHz": 3.21, "highest_NQR_line_MHz": 1.61}}}, "ground_state": {"method": "r²SCAN+rVV10", "program": "our DFT code", "energy_above_hull_meV_per_atom": 38, "magnetic_order": "antiferromagnetic"}, "notes_on_the_results": {"notes": ["The gradient at Ni1 and Ni2 is less sure than the known error says. In our repeats of gradients over 0.3 × 10²¹ V/m² that passed our other checks, our DFT code's and VASP's sizes differed by over a quarter at 17 of 48 sites of Ni and 12 of 44 of Ir, against 4% of all others.", "At Sr, Ni1 and Ni2, a coarser mesh of k-points may change the gradient by up to a quarter, or by 0.04 × 10²¹ V/m² where it is small.", "Where the asymmetry is near 1, Vzz's sign and axis say little.", "The remaining notes are on the crystal's structure and ground state.", "DFT often gives a metal weak moments that the real one lacks, so this one's may not be real."]}, "run_times": {"this_property": ["Our DFT code, r²SCAN+rVV10 single point with electric field gradients, with its SCF unconverged (24 atoms, 264 k-points, spin-polarised): 19 min on 16 vCPUs (AMD EPYC).", "Our DFT code, r²SCAN+rVV10 single point with electric field gradients, 2 runs (24 atoms, spin-polarised): 22 min (120 k-points) and 35 min (264 k-points) on 32 vCPUs.", "Together these used 35 vCPU-hours."]}}